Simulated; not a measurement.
{"formula": "Rb2CoCl4", "space_group": "Pnma", "property": "effective masses", "method": {"name": "r²SCAN+U+rVV10 without spin–orbit coupling or phonons, as the bare bands' conductivity masses, averaged over each edge's carriers at 300 K", "program": "The DFT code and BoltzTraP2 26.3.1"}, "notes": ["A carrier's mass is the harmonic mean over directions.", "The distance to the next band is the least at one k-point, among the states within 0.1 eV of the edge.", "A density-of-states mass is that of one band with both spins which would hold as many carriers.", "The moments are held in their order, which a real crystal may have lost at 300 K. Another order, even of nearly the same energy, can halve or double a heavy mass.", "Values are capped at 50 mₑ. A heavier mass is only rough, and the interpolation's noise can make it far too light.", "These masses can depend strongly on the U, and with the same U two codes differed by a quarter in one of our tests. Real carriers in such a crystal may hop as small polarons, which are left out.", "Coordinates of k are in the reciprocal axes of the conventional cell.", "The remaining notes are on the crystal's structure and ground state.", "In our tests on five chlorides and bromides, the gap in r²SCAN with a U was up to 1.5 eV too narrow.", "r²SCAN+U+rVV10 can choose the wrong magnetic order, or give one to a crystal that really has none."], "caution": "Some of these results are doubtful; see the notes after them.", "values": {"electron_mass_mₑ": 16, "electron_masses_by_direction_mₑ": {"along a": 9.8, "along b": 11, "along c": "over 50"}, "electron_density_of_states_mass_mₑ": 5.1, "effective_density_of_conduction_states_at_300_K_per_cm3": 2.9e+20, "conduction_bottom_at": "Γ", "distance_to_the_next_conduction_band_of_its_spin_eV": 0.0, "distance_to_the_conduction_bottom_of_the_other_spin_eV": 0.07, "hole_mass_mₑ": 9.5, "hole_masses_by_direction_mₑ": {"along b": 5.0, "along a": 12, "along c": 34}, "hole_density_of_states_mass_mₑ": 4.5, "effective_density_of_valence_states_at_300_K_per_cm3": 2.4e+20, "valence_top_at": "zone-boundary point k = (0, 0.5, 0)", "distance_to_the_next_valence_band_of_its_spin_eV": 0.0, "distance_to_the_valence_top_of_the_other_spin_eV": 0.07}, "structure": {"cell": {"a": 9.249, "b": 7.089, "c": 12.511}, "sites": [["Rb", "4c", 0.019, 0.25, 0.1742], ["Rb", "4c", 0.3724, 0.25, 0.9132], ["Co", "4c", 0.2747, 0.25, 0.5755], ["Cl", "4c", 0.1839, 0.25, 0.4068], ["Cl", "4c", 0.5186, 0.25, 0.5914], ["Cl", "8d", 0.1767, -0.0064, 0.6539]], "relaxed_in": "r²SCAN+U+rVV10 (U = 2.3 eV on Co)", "starting_structure": "a measured one from the Crystallography Open Database"}, "ground_state": {"method": "r²SCAN+U+rVV10", "program": "dft", "energy_above_hull_meV_per_atom": 1, "magnetic_order": "ferrimagnetic", "kind_of_order_is_decided_in_this_method": false}, "notes_on_the_results": {"notes": ["Electrons, whose edge lies at Γ: 9.85 mₑ along a, 11.3 along b and 310 along c, with a harmonic mean of 15.5. Their density-of-states mass, that of one band with both spins which would hold as many carriers as all their valleys do, is 5.09 mₑ. At the edge's own wavevector, the next band of its spin lies 0.08 eV higher. Among the states within 0.1 eV of the edge, that vertical distance falls to zero. The other spin's edge lies about 0.07 eV higher.", "The remaining notes are on the crystal's structure and ground state.", "An atom of Co has a shortest bond of 2.26 Å, against 2.08 in the starting structure.", "The magnetic order is undecided, since the lowest states are too close to rank with confidence.", "The gap depends on the order: in r²SCAN+U+rVV10 and on the same k-points, another state, with opposed spins and no net moment, has a gap that is 0.07 eV wider."], "on_the_method": {"known_error": "We have no test on magnets or on bands as narrow as its electrons' and holes', whose masses depend strongly on the functional and the U, and whose real carriers often hop as small polarons."}}, "run_times": {"this_property": ["r²SCAN+U+rVV10 single point with band energies, 7 runs (28 atoms, 48 k-points, spin-polarised): from 86 s (bands at 26 k-points) to 4.0 min (bands at 160 k-points) on 16 vCPUs (AMD EPYC), summing to 22 min.", "BoltzTraP2, band interpolation and Boltzmann transport (28 atoms, 25 bands, 194 irreducible k-points): 5 s on 4 vCPUs (Intel Xeon).", "Together these used 5.8 vCPU-hours."]}}